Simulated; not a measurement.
{"material": "amorphous SiO₂/largely crystalline HfO₂ with an oxide layer of 75% Nd and 25% In", "family": "dipole layers between amorphous silica and largely crystalline hafnia", "design": {"dopant": "In", "codopant": "Nd", "share": 75}, "added_cations_1e14_per_cm2": {"In": 1.81, "Nd": 5.44}, "method": "Learned potentials made this structure. NEP89 quenched the two films, and PET-MAD relaxed them, and then, with every mass set to 25 u, melted the middle of the stack at 5000 K, held it at 3200 K for 4.5 ps, cooled it to 1400 K in 9 ps and then to 100 K, and relaxed it. r²SCAN in our DFT code at 500 eV (PAW, Γ point, dipole correction) then relaxed it for up to 12 steps, towards 0.12 eV/Å. Atoms tagged 0 stayed where the potentials put them, and those tagged 2 moved as one body. The undoped stacks' and crystalline oxides' values were calculated beforehand in our DFT code, with the same PAW files. A threshold shift is the vacuum step of a blank, which is the same stack with a layer of HfO₂, less this stack's. The learned potential is poor for open 4f shells, so it melted La in place of Nd, and only the DFT relaxation tells the two apart. There Nd is trivalent, with its 4f electrons held in the core, so their levels are left out of the gap.", "check_against_measurements": "This method missed its check: for six elements, differences between mean shifts were 0.32 V off, where 0.25 was allowed and predicting no change gives 0.44. That supports a large change's direction, and not its size. The other quantities are unchecked. No measured shift was compared for In. No measured shift was compared for Nd.", "limits": "There is no silicon channel, gate metal or fixed charge, and the layer was put at the interface by hand. The potentials have no explicit long-range electrostatics. PET-MAD's energies favour large dipoles more than r²SCAN's do, so it probably exaggerates differences between layers. The slab's free faces can set its gap. The melt's height is fixed by an assumed volume for each oxide, which the added thickness mostly repeats.", "note": "This is one small glass. Its step scatters from glass to glass by 0.6 to 1.2 V, depending on the layer, so only the mean of many is a prediction. A state's shares are as our DFT code divides it among the atoms, and another division would give other shares.", "caution": "Some of these results are doubtful; see the notes after them.", "zero_of_the_shifts": "The blank only adds HfO₂ to HfO₂, which should shift nothing, yet its vacuum step lies 0.26 ± 0.05 V from that of the stack with no layer, for an unknown cause. So the zero of these shifts is unsure by about that much, and those from the blank were mostly more negative than the measured ones.", "threshold_shift_of_all_cells_V": {"mean": -0.506, "standard_error": 0.07, "cells": 128, "mean_from_the_stack_with_no_layer": -0.242}, "r2SCAN": {"vacuum_step_hafnia_less_silica_eV": 0.736, "slab_gap_eV": 2.916, "highest_filled_state_shares": {"Si": 0.0, "O": 0.95, "Hf": 0.05, "Nd": 0.0, "In": 0.0}, "lowest_empty_state_shares": {"Si": 0.06, "O": 0.53, "Hf": 0.02, "Nd": 0.06, "In": 0.33}, "threshold_shift_V": -2.531, "largest_force_left_eV_per_angstrom": 0.096, "dopants": {"In": {"effective_coordination_number": 4.87, "oxygen_bond_angstrom": 2.151, "share_of_its_oxygens_on_Si": 0.18, "share_of_its_oxygens_on_Hf": 0.64}, "Nd": {"effective_coordination_number": 5.39, "oxygen_bond_angstrom": 2.381, "share_of_its_oxygens_on_Si": 0.5, "share_of_its_oxygens_on_Hf": 0.5}}, "Si_O_Si_bridges": 43, "oxygens_on_one_Si": 10, "O_O_bonds": 0}, "structure_from_the_learned_potentials": {"cell_angstrom": [10.5, 10.5, 29.0], "elements": "Si O O Si O O Si O O O O O O O O O O O Si Si O Si O O O O Si Si O O Si O O Si Si O Si O Si Si O O O O Si Si O O O O O O O Si Si O O O Si Si Si O O Si O O O Si O O O Si O O O O Hf O O O O Hf O O O O Hf O O O O O O Hf O Hf O O Hf O O O O Hf Hf Hf Hf Hf O Hf Hf Hf Hf O Hf Hf Hf O Hf O O O O Hf O Hf O O O O O O O O O O Hf O O Hf O Hf O O Nd O Nd O In O O Nd Nd Nd O O In O O O O O Nd O", "tags": "00100110100011011001000010011011101100100111100001101101110010010111010111121121111211222212122221221222112121112122112211122111221212221122211211111111111111111111", "positions_angstrom": [[9.808, 4.388, 5.976], [6.827, 3.411, 7.77], [3.83, 2.298, 11.456], [0.954, 9.727, 6.424], [6.502, 7.398, 5.428], [4.919, 6.491, 9.785], [2.92, 4.474, 9.093], [2.878, 5.903, 8.332], [8.614, 7.924, 9.676], [0.759, 0.532, 5.438], [5.803, 4.938, 5.98], [9.678, 7.114, 7.432], [4.774, 3.154, 19.146], [6.832, 8.06, 13.99], [9.866, 4.404, 7.591], [3.406, 8.433, 9.435], [10.323, 9.433, 11.33], [4.779, 7.23, 7.265], [6.358, 0.833, 6.412], [8.932, 9.256, 10.574], [8.28, 4.0, 5.582], [10.03, 7.358, 5.868], [0.396, 3.266, 5.484], [7.738, 0.859, 7.31], [6.454, 4.527, 9.982], [0.888, 8.255, 5.742], [6.811, 3.658, 6.174], [9.393, 4.224, 11.304], [4.424, 8.038, 12.095], [4.859, 0.7, 7.128], [10.392, 4.115, 9.068], [4.516, 5.53, 18.048], [0.587, 2.946, 14.938], [3.263, 0.778, 7.562], [5.844, 3.417, 9.02], [2.908, 4.605, 10.715], [3.914, 7.117, 8.608], [10.159, 9.804, 7.446], [7.654, 7.652, 12.663], [6.037, 6.415, 6.623], [4.265, 3.652, 8.589], [3.146, 3.941, 13.439], [5.781, 1.941, 9.715], [1.482, 3.796, 8.817], [5.818, 5.722, 10.88], [0.844, 1.93, 6.288], [7.196, 6.24, 7.782], [6.655, 10.052, 5.431], [10.175, 5.834, 5.302], [4.747, 10.306, 10.915], [9.646, 5.252, 9.985], [2.39, 1.992, 6.852], [6.896, 6.571, 11.693], [4.452, 1.267, 10.327], [7.415, 8.677, 5.825], [10.5, 4.778, 12.358], [10.018, 2.971, 10.27], [3.236, 1.028, 9.194], [9.21, 0.554, 7.957], [8.287, 7.394, 8.2], [10.076, 5.742, 13.619], [6.299, 2.237, 5.567], [8.869, 8.301, 5.181], [3.7, 8.948, 11.023], [10.222, 1.77, 7.488], [9.403, 3.458, 16.858], [7.83, 9.048, 11.785], [9.595, 3.286, 15.301], [7.6, 8.695, 7.467], [8.974, 0.146, 9.553], [2.43, 9.941, 7.092], [3.687, 3.902, 11.948], [4.702, 0.163, 18.05], [6.5, 8.168, 19.831], [8.093, 5.594, 18.145], [6.346, 9.039, 23.808], [6.207, 7.524, 15.946], [2.904, 7.833, 19.363], [2.848, 9.041, 23.81], [0.829, 10.232, 17.936], [10.349, 9.153, 15.371], [10.096, 8.748, 17.302], [10.179, 2.407, 19.41], [4.593, 6.636, 21.806], [1.074, 4.964, 18.382], [8.054, 3.866, 12.046], [4.591, 2.638, 23.382], [9.844, 6.6, 23.767], [1.094, 9.36, 21.997], [2.844, 3.786, 23.819], [5.198, 7.977, 17.752], [6.342, 1.345, 23.753], [6.276, 2.993, 16.583], [2.845, 10.476, 22.276], [1.087, 1.39, 21.797], [6.346, 10.476, 22.28], [4.59, 1.385, 21.796], [2.983, 3.948, 16.414], [9.846, 10.48, 22.283], [9.846, 9.043, 23.815], [9.796, 5.519, 20.214], [4.596, 9.358, 21.991], [8.095, 1.389, 21.8], [4.596, 7.892, 23.386], [1.035, 0.908, 19.573], [8.278, 1.392, 19.675], [1.092, 2.638, 23.387], [3.017, 4.113, 18.443], [6.339, 3.787, 23.81], [1.179, 6.708, 19.478], [8.124, 6.909, 19.65], [9.603, 4.183, 18.647], [8.097, 7.892, 23.387], [6.331, 5.58, 20.136], [6.343, 5.226, 22.286], [2.843, 5.227, 22.292], [4.704, 6.843, 19.607], [8.404, 2.229, 14.839], [1.095, 7.894, 23.392], [9.843, 1.347, 23.757], [7.824, 0.605, 17.821], [2.823, 0.089, 20.205], [6.236, 9.805, 16.016], [9.845, 5.23, 22.293], [8.098, 6.638, 21.805], [6.929, 1.304, 15.938], [7.961, 8.26, 17.452], [6.373, 0.422, 20.046], [8.095, 4.112, 22.0], [8.099, 9.361, 21.994], [2.913, 5.397, 20.146], [2.845, 6.599, 23.763], [0.897, 6.313, 14.299], [2.84, 1.345, 23.748], [1.094, 4.113, 22.005], [6.348, 6.596, 23.757], [6.463, 9.557, 18.289], [1.16, 7.504, 17.385], [4.59, 4.109, 21.995], [8.093, 2.64, 23.387], [9.842, 3.789, 23.819], [4.384, 1.309, 19.644], [2.48, 2.176, 18.816], [1.091, 6.641, 21.809], [4.916, 9.703, 13.824], [4.287, 7.799, 15.318], [0.968, 0.868, 10.939], [5.069, 4.797, 12.051], [6.324, 4.304, 18.226], [7.81, 3.235, 19.278], [5.656, 1.499, 14.358], [6.717, 3.942, 14.025], [2.945, 5.812, 15.144], [2.583, 2.119, 14.919], [9.933, 7.867, 19.275], [9.054, 6.926, 13.09], [1.042, 9.695, 13.838], [9.144, 4.745, 14.583], [1.104, 1.093, 13.058], [2.4, 9.627, 11.703], [9.752, 0.053, 20.198], [2.823, 10.186, 14.944], [3.05, 9.07, 17.264], [6.134, 5.656, 15.411]]}, "structure_after_r2SCAN": {"cell_angstrom": [10.5, 10.5, 29.0], "elements": "Si O O Si O O Si O O O O O O O O O O O Si Si O Si O O O O Si Si O O Si O O Si Si O Si O Si Si O O O O Si Si O O O O O O O Si Si O O O Si Si Si O O Si O O O Si O O O Si O O O O Hf O O O O Hf O O O O Hf O O O O O O Hf O Hf O O Hf O O O O Hf Hf Hf Hf Hf O Hf Hf Hf Hf O Hf Hf Hf O Hf O O O O Hf O Hf O O O O O O O O O O Hf O O Hf O Hf O O Nd O Nd O In O O Nd Nd Nd O O In O O O O O Nd O", "tags": "00100110100011011001000010011011101100100111100001101101110010010111010111121121111211222212122221221222112121112122112211122111221212221122211211111111111111111111", "positions_angstrom": [[9.808, 4.388, 5.976], [6.827, 3.411, 7.77], [3.812, 2.319, 11.387], [0.954, 9.727, 6.424], [6.502, 7.398, 5.428], [4.91, 6.49, 9.758], [2.917, 4.473, 9.066], [2.878, 5.903, 8.332], [8.669, 7.95, 9.65], [0.759, 0.532, 5.438], [5.803, 4.938, 5.98], [9.678, 7.114, 7.432], [4.638, 3.239, 18.681], [6.738, 8.067, 13.84], [9.866, 4.404, 7.591], [3.409, 8.466, 9.343], [10.296, 9.475, 11.362], [4.779, 7.23, 7.265], [6.358, 0.833, 6.412], [8.93, 9.276, 10.572], [8.28, 4.0, 5.582], [10.03, 7.358, 5.868], [0.396, 3.266, 5.484], [7.738, 0.859, 7.31], [6.462, 4.55, 9.92], [0.888, 8.255, 5.742], [6.811, 3.658, 6.174], [9.377, 4.251, 11.254], [4.33, 8.024, 11.996], [4.859, 0.7, 7.128], [10.419, 4.129, 9.055], [4.303, 5.641, 17.562], [0.483, 3.078, 14.531], [3.263, 0.778, 7.562], [5.842, 3.411, 9.016], [2.868, 4.631, 10.675], [3.914, 7.117, 8.608], [10.159, 9.804, 7.446], [7.631, 7.682, 12.576], [6.037, 6.415, 6.623], [4.265, 3.652, 8.589], [3.121, 3.972, 13.339], [5.786, 1.931, 9.694], [1.494, 3.777, 8.757], [5.824, 5.724, 10.832], [0.844, 1.93, 6.288], [7.196, 6.24, 7.782], [6.655, 10.052, 5.431], [10.175, 5.834, 5.302], [4.751, 10.3, 10.875], [9.65, 5.271, 9.929], [2.39, 1.992, 6.852], [6.899, 6.594, 11.596], [4.451, 1.266, 10.312], [7.415, 8.677, 5.825], [10.47, 4.827, 12.288], [10.046, 2.988, 10.235], [3.225, 1.034, 9.181], [9.21, 0.554, 7.957], [8.287, 7.394, 8.2], [10.048, 5.802, 13.543], [6.299, 2.237, 5.567], [8.869, 8.301, 5.181], [3.659, 8.97, 10.934], [10.222, 1.77, 7.488], [9.34, 3.232, 16.541], [7.773, 9.082, 11.7], [9.498, 3.284, 14.973], [7.6, 8.695, 7.467], [9.0, 0.163, 9.545], [2.43, 9.941, 7.092], [3.67, 3.908, 11.87], [4.542, 0.262, 17.615], [6.357, 8.261, 19.485], [7.959, 5.646, 17.625], [6.197, 9.114, 23.346], [6.054, 7.512, 15.717], [2.736, 7.918, 18.986], [2.698, 9.117, 23.348], [0.739, 10.354, 17.484], [10.132, 9.249, 15.002], [9.962, 8.874, 16.944], [10.027, 2.531, 19.103], [4.443, 6.711, 21.344], [0.916, 5.054, 17.928], [8.01, 3.897, 11.915], [4.442, 2.713, 22.92], [9.695, 6.675, 23.305], [0.945, 9.436, 21.535], [2.695, 3.862, 23.358], [5.016, 8.084, 17.453], [6.193, 1.42, 23.291], [6.274, 3.04, 16.125], [2.696, 10.551, 21.815], [0.937, 1.465, 21.335], [6.197, 10.552, 21.818], [4.441, 1.461, 21.334], [2.874, 3.887, 16.082], [9.696, 10.555, 21.821], [9.697, 9.119, 23.353], [9.627, 5.605, 19.747], [4.446, 9.434, 21.529], [7.946, 1.464, 21.339], [4.447, 7.967, 22.925], [0.883, 1.008, 19.162], [8.144, 1.496, 19.252], [0.943, 2.713, 22.925], [2.852, 4.179, 18.06], [6.19, 3.862, 23.348], [1.012, 6.789, 19.044], [7.962, 6.987, 19.167], [9.456, 4.244, 18.214], [7.948, 7.968, 22.926], [6.176, 5.657, 19.631], [6.193, 5.302, 21.824], [2.694, 5.303, 21.83], [4.526, 6.926, 19.196], [8.333, 2.247, 14.417], [0.946, 7.969, 22.93], [9.693, 1.423, 23.296], [7.729, 0.623, 17.414], [2.67, 0.158, 19.74], [6.113, 9.837, 15.68], [9.695, 5.305, 21.831], [7.948, 6.713, 21.343], [6.898, 1.294, 15.557], [7.766, 8.278, 17.146], [6.217, 0.53, 19.606], [7.946, 4.187, 21.538], [7.949, 9.436, 21.533], [2.764, 5.48, 19.708], [2.696, 6.674, 23.301], [0.89, 6.368, 14.18], [2.691, 1.42, 23.286], [0.944, 4.189, 21.543], [6.198, 6.672, 23.296], [6.298, 9.647, 17.951], [1.019, 7.644, 17.003], [4.441, 4.184, 21.533], [7.943, 2.716, 22.925], [9.693, 3.864, 23.357], [4.218, 1.403, 19.204], [2.327, 2.277, 18.452], [0.941, 6.716, 21.347], [4.797, 9.732, 13.692], [4.13, 7.888, 15.091], [0.922, 0.898, 10.76], [5.068, 4.772, 11.965], [6.163, 4.382, 17.766], [7.649, 3.316, 18.82], [5.597, 1.505, 13.999], [6.62, 3.929, 13.853], [2.999, 5.825, 14.946], [2.412, 2.141, 14.65], [9.782, 7.956, 18.872], [9.047, 6.999, 12.975], [0.921, 9.698, 13.519], [9.023, 4.826, 14.45], [1.049, 1.168, 12.821], [2.349, 9.684, 11.518], [9.607, 0.122, 19.723], [2.689, 10.25, 14.667], [2.902, 9.144, 16.937], [5.789, 5.68, 15.075]]}, "notes_on_the_results": {"known_limit": "Where our DFT code holds a lanthanide's 4f shell in the core, it uses pslibrary's PAW files with an added f projector. That projector was set by agreement with VASP, so a repeat in VASP isn't wholly independent. "}, "run_times": ["melt and quench of 2 cells with the learned potential PET-MAD, 64 runs (164 atoms): 2,383 to 6,488 s each on 4 vCPUs (AMD EPYC, Intel Xeon).", "r²SCAN relaxation in our DFT code, 128 runs (164 atoms): 178 to 1,226 s each on 16 vCPUs (AMD EPYC, Intel Xeon).", "HSE06 single point in our DFT code, 4 runs (164 atoms): 500 to 1,017 s each on 16 vCPUs (AMD EPYC, Intel Xeon)."]}